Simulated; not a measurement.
{"film": "amorphous In–Ga–Zn oxide (In:Ga:Zn = 2:3:1)", "defect": "an added water molecule", "method": "Plane-wave PAW DFT in our DFT code, at the one k-point (¼, ¼, ¼) and at the film's own fixed lattice. r²SCAN found the structures, with the middle of a smooth cutoff at 330 eV in the searches and then at 540 eV. HSE06, DD-PBE0 and HISS are single points at those structures, at 510 eV. DD-PBE0 has 1/ε∞ = 0.282 of exact exchange, by the film's calculated ε∞, and HISS is a double range-separated hybrid. An even number of electrons was relaxed without spin, and then tested for a lower magnetic state in r²SCAN, but not in the hybrids. \"HSE06, relaxed\" is no single point, but has each structure converged again in HSE06. At each charge DFT relaxed starting structures about the site. Where a first round of those gave a form of the wanted sort, with an even number of electrons, a learned potential proposed more. The lowest form of that sort was taken, which needn't be the lowest in the cell. Where hops were searched, it then settled, step by step, into any lower minimum that it reaches with its charge kept, either over less than 0.2 eV or, if that minimum is no hop away, by a way no higher than its lowest hop. The film wasn't annealed about it. Only the neutral molecule was searched, whole or split into two hydroxyls. For those, each H in turn was also tried on every O within 6 Å of the chosen one, so they needn't be neighbours. The first starts lay within about 3.5 Å of the chosen O, and were followed wherever they relaxed to. No dispersion correction was added, which would lower a molecule's energy in the film. Its turning and rattling are treated as harmonic vibrations, which is crude in a wide void. A formation energy counts from the free molecule at rest. A site that has no such form, as one that traps nothing, has no value. Two sites that lead to one form count once. Each quantity is over the sites that have it in all the methods shown, if there are at least four, and a method that lacks over a fifth of its sites isn't shown. Any groups are by the metals about the defect's anion, or for a level or a filling about the O that was taken out.", "film's_making": "The film is modelled by 8 cubic, periodic and stoichiometric cells of 174 atoms, with no surface and no hydrogen of their own. A learned potential cooled each from a melt, at 10 K/ps from 1,900 to 700 K, at no pressure. r²SCAN relaxed the cells to zero pressure, though a cube keeps a shear stress of about 1 GPa, and aged them: it put a vacancy (neutral, and +2) or a proton at each O, or a hydride beside each metal atom, relaxed, undid that and relaxed again, and kept any form that was over 0.04 eV lower with no O–O or metal–metal bond. A wider search can still find lower ones. A sputtered or ALD film isn't made so, and its structure may differ.", "known_errors": {"levels": "At 30 sites of ten such defects in three compositions, r²SCAN's search was repeated with up to twice the starts and other random shakes. Of their 55 forms, 51 kept their energy within 0.05 eV. The other four differed by 0.3 to 0.5 eV (20 to 35% of r²SCAN's mean gap), two each way, so a search can miss a lower form. In cells four times as large, relaxed again in r²SCAN at the lower cutoff and with no new search, 55 formation energies moved by 0.13 eV, and 39 levels by 0.12 (root mean squares; both about 9% of that gap). Those of charged added O, of two holes and of two trapped electrons moved by up to 0.5. At the same structures, 16 r²SCAN levels differed in VASP by 0.04 eV, and 47 formation energies by 0.08 (root mean squares; 3 and 6% of that gap)."}, "lab_check": {"levels": "No energy or level of this defect in an amorphous film was compared with a measurement, so those and their trends with composition are unchecked. In crystals, the enthalpies of making Zn(OH)₂, GaOOH and In(OH)₃ from their metals' oxides and water vapour were compared with measured ones, at 298 K and with r²SCAN's harmonic modes. HSE06's were 20% off (0.14 eV for each H₂O; a root mean square), within our bar of 0.2 eV, DD-PBE0's 19%, HISS's 18% and r²SCAN's 6%. HSE06's changes between metals were off by 97% of the measured changes (0.2 eV), which misses our bar of 50%, mostly as it binds GaOOH's water too weakly. The other hybrids' were about as far off, and r²SCAN's by 25%."}, "density_g/cm³": 5.81, "sites": "8 in 8 cells, each an O that was chosen beside its cell's widest void", "mean_gap_eV": {"r²SCAN": 1.55, "HSE06": 2.67, "DD-PBE0": 3.68, "HISS": 3.62, "HSE06, relaxed": 2.73}, "the formation energy at charge 0, as two hydroxyls, in eV": {"sites": 8, "mean": {"r²SCAN": -1.11, "HSE06": -0.79, "DD-PBE0": -0.83, "HISS": -0.93, "HSE06, relaxed": -0.79}, "standard_deviation": {"r²SCAN": 0.38, "HSE06": 0.43, "DD-PBE0": 0.44, "HISS": 0.5, "HSE06, relaxed": 0.42}, "least": {"r²SCAN": -1.81, "HSE06": -1.57, "DD-PBE0": -1.61, "HISS": -1.76, "HSE06, relaxed": -1.57}, "most": {"r²SCAN": -0.54, "HSE06": -0.15, "DD-PBE0": -0.15, "HISS": -0.11, "HSE06, relaxed": -0.16}}, "the formation energy at charge 0, as a whole molecule, in eV": {"sites": 8, "mean": {"r²SCAN": -0.54, "HSE06": -0.21, "DD-PBE0": -0.23, "HISS": -0.28}, "standard_deviation": {"r²SCAN": 0.2, "HSE06": 0.19, "DD-PBE0": 0.19, "HISS": 0.2}, "least": {"r²SCAN": -0.91, "HSE06": -0.58, "DD-PBE0": -0.61, "HISS": -0.68}, "most": {"r²SCAN": -0.27, "HSE06": 0.04, "DD-PBE0": 0.0, "HISS": -0.06}}, "the energy of the lowest two hydroxyls over the lowest whole molecule's, in eV": {"sites": 8, "mean": {"r²SCAN": -0.57, "HSE06": -0.59, "DD-PBE0": -0.6, "HISS": -0.65}, "standard_deviation": {"r²SCAN": 0.33, "HSE06": 0.34, "DD-PBE0": 0.35, "HISS": 0.38}, "least": {"r²SCAN": -1.05, "HSE06": -1.01, "DD-PBE0": -1.0, "HISS": -1.07}, "most": {"r²SCAN": 0.05, "HSE06": 0.07, "DD-PBE0": 0.08, "HISS": 0.14}}}